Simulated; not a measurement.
{"formula": "Ba4CaAl5Sn", "space_group": "P-6m2", "property": "optical response and colour of a metal", "method": {"name": "r²SCAN", "program": "dft", "known_error": "In our tests on 21 metals, its reflectance near 633 nm missed the measured one by 4 percentage points in the median, but by 19 to 28 in copper, TiN and AuAl₂, and in an earlier test by 38 in VN."}, "notes": ["The spectrum is that of independent particles, without local fields or spin–orbit coupling. The free electrons' damping isn't calculated, but taken as 0.1 eV. The transitions between bands are smeared by 0.1 eV, and their lifetimes, which would smooth peaks and dips, are left out.", "A reflectance is a flat surface's at normal incidence, and the colour is that of its mirror reflection in daylight. They and ε are means over polarisations. The film is free-standing and has that mean ε, and the sunlight is AM1.5G. The sphere is far smaller than the wavelength, and a value for a range is a mean over photon energy. The dip is the lowest clear local minimum from 390 to 750 nm, and its place is only rough.", "The lowest plasmon is taken as the first energy at which ε₁ rises through zero with an ε₂ under 2, or under 5 if that zero is sharp. The strongest peak of energy loss can lie far higher. Over 8 eV ε₁ often grazes zero, so the plasmon can be many eV wide, and another zero could have counted. Its energy hasn't been tested against measurement."], "values": {"unscreened_plasma_energy_of_free_electrons_eV": 2.21, "least_unscreened_plasma_energy_over_polarisations_eV": 1.75, "polarisation_of_plasmon_and_onset": "across c", "lowest_plasmon_eV": 10.29, "interband_onset_eV": null, "reflectance_percent": {"450 nm": 49, "550 nm": 50, "633 nm": 53, "650 nm": 53}, "permittivity_at_633_nm": {"ε1": 1.0, "ε2": 21}, "dip_in_reflectance": {"wavelength_nm": 440, "reflectance_percent": 49}, "interband_ε2": {"0.5 eV": 13, "0.75 eV": 13, "1 eV": 34, "1.25 eV": 26, "1.5 eV": 27, "2 eV": 20, "3 eV": 14, "5 eV": 4.5}, "colour_CIELAB": {"L*": 77, "a*": 2, "b*": 1, "C*": 3}, "sunlight_absorbed_by_an_opaque_piece_percent": 47, "daylight_through_a_10_nm_film_percent": 26, "width_of_hyperbolic_range_eV": 0.0, "absorption_of_a_small_sphere_in_water_um2_per_um3": {"400 to 700 nm": 16, "700 to 1350 nm": 4.4}, "mean_interband_ε2_from_800_to_2500_nm": 23}, "structure": {"cell": {"a": 5.954, "c": 11.026}, "sites": [["Ba", "2g", 0, 0, 0.3256], ["Ba", "2h", "1/3", "2/3", 0.1953], ["Ca", "1e", "2/3", "1/3", 0], ["Al", "2i", "2/3", "1/3", 0.3175], ["Al", "3k", 0.4911, 0.5089, 0.5], ["Sn", "1a", 0, 0, 0]], "relaxed_in": "r²SCAN", "starting_structure": "a calculated one from the Open Quantum Materials Database"}, "ground_state": {"method": "r²SCAN", "program": "dft", "energy_above_hull_meV_per_atom": 12, "magnetic_order": "none"}, "notes_on_the_results": {"notes": ["The free electrons' plasma energy is 2.21 eV (2.4 across c and 1.8 along c). The plasmon is given for light polarised across c, where the crystal conducts best. That polarisation's ε₁ first rises through zero at 0.38 eV, but with an ε₂ of 23 that is too damped to count as a plasmon. The lowest zero that is sharp, or has little loss, is the plasmon at 10.29 eV.", "Up to 8 eV, the mean ε₂ of the transitions between bands has a local peak of 34 at 1.0 eV. For light polarised across c, the ε₂ of the transitions between bands is already over 1 at 0.3 eV, the lowest energy that is looked at, so no onset is given. A clear window, in which it stays under 1 just above the plasmon, is looked for only where the plasmon lies under 5 eV.", "At 633 nm, by axis, ε is 1.6 + 21i across c and −0.11 + 20i along c.", "The absorption of a small sphere of it in water has no strong, clear peak between 0.5 and 5 eV, but rises to 113 μm² per μm³ by 5 eV. The sphere's plasmon needs ε₁ near −3.5 and a small ε₂.", "From 2.13 eV to 2.43 eV, ε₁ is negative for one polarisation and positive for another, and that is the widest of several such stretches. But to count as hyperbolic it has to be larger in size than ε₂ in both, and no such range is 0.05 eV wide. Within that stretch it comes nearest at 2.20 eV, where ε is −1.6 + 18i across c and 1.5 + 14i along c."]}, "run_times": {"this_property": ["r²SCAN single point with independent-particle optics (11 atoms, 256 k-points, 156 bands, k·p interpolation between the k-points): 94 s on 4 vCPUs (AMD EPYC)."]}}